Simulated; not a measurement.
{"formula": "SrO2", "space_group": "C2/c", "property": "band gap", "method": {"name": "HSE06, without phonons or spin–orbit coupling, but for the values that name the coupling", "program": "dft"}, "notes": ["HSE06's band edges were sought on its k-mesh, at points where the ground state's bands lie at or near their edges, and where its own levels pointed to a narrower gap. So a place that symmetry doesn't fix is usually taken from those bands, and is only rough.", "Coordinates of k are in the reciprocal axes of the conventional cell."], "values": {"band_gap_eV": 5.18, "gap_type": "indirect", "valence_top_at": "near k = (0.47, 0.36, −0.62)", "conduction_bottom_at": "zone-boundary point k = (1, 0, 0)", "least_direct_gap_eV": 5.33, "least_direct_gap_at": "zone-boundary point k = (0.5, 0.5, −0.5)", "band_gap_with_spin_orbit_eV": 5.18}, "structure": {"cell": {"a": 7.45, "b": 3.738, "c": 7.242, "beta": 119.56}, "sites": [["Sr", "4e", 0, 0.1773, 0.25], ["O", "8f", 0.171, 0.3242, 0.0245]], "relaxed_in": "r²SCAN", "starting_structure": "a calculated one from the Open Quantum Materials Database"}, "ground_state": {"method": "r²SCAN", "program": "dft", "energy_above_hull_meV_per_atom": 0, "band_gap_eV": 3.63, "magnetic_order": "none"}, "notes_on_the_results": {"notes": ["Spin–orbit coupling doesn't change the gap in r²SCAN on this structure, and so is taken not to change HSE06's."], "on_the_method": {"known_error": "In our tests on crystals other than halides to which it gave 4 to 6 eV, HSE06 missed 14 measured band gaps by 0.4 eV on average, nearly always too narrow, and 28 edges of absorption by as much, either way."}}, "run_times": {"this_property": ["HSE06 single point with band energies (6 atoms, 60 k-points, bands at 5 k-points): 6 s on 16 vCPUs (AMD EPYC).", "r²SCAN+SOC single point with band energies (6 atoms, 108 k-points, with a search for the band edges over many further k-points): 7 s on 16 vCPUs (AMD EPYC).", "Together these used 3.5 vCPU-minutes.", "Of these, the runs added for a study of the band edges with spin–orbit coupling (methods run: r²SCAN+SOC) used 1.9 vCPU-minutes.", "A calculation may also rest on runs that weren't added for it."]}}